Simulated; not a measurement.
{"formula": "Ra2H2S", "space_group": "P-3m1", "property": "electric field gradients and quadrupole couplings", "method": {"name": "r²SCAN+rVV10", "program": "dft", "known_error": "In our tests on 74 crystals, 83 quadrupole couplings of various elements lay typically 10% from the measured ones, and within 25% four times in five, though small ones can be far off."}, "notes": ["The gradients are for atoms at rest. Vzz is the tensor's principal value of largest size. A coupling is the size of eQVzz/h, for the isotope's tabulated quadrupole moment Q (Stone, IAEA, INDC(NDS)-0833, 2021).", "We haven't compared a gradient at Ra with measurement, so the known error doesn't cover it.", "Our tests had no ²H.", "The values leave out spin–orbit coupling.", "The remaining notes are on the crystal's structure and ground state.", "Nearly all the compounds of Ra from which the hull is built are copies of like elements' compounds, so a missing competing phase is likelier than usual.", "The gap in r²SCAN+rVV10 is typically 20 to 30% too narrow, by our tests."], "structure": {"cell": {"a": 4.632, "c": 7.55}, "sites": [["Ra", "2d", "1/3", "2/3", 0.2505], ["H", "2d", "1/3", "2/3", 0.622], ["S", "1a", 0, 0, 0]], "relaxed_in": "r²SCAN+rVV10", "starting_structure": "a guess, made by putting other elements into another crystal's structure, with its cell estimated from like compounds, by learned potentials and a fit to DFT's volumes"}, "values": {"sites": {"Ra": {"Vzz_1e21_V_per_m2": -2.78, "asymmetry": 0.0}, "H": {"Vzz_1e21_V_per_m2": 0.0}, "S": {"Vzz_1e21_V_per_m2": 0.104, "asymmetry": 0.0, "Vzz_axis": "along c", "isotope": "33S", "quadrupole_coupling_size_MHz": 0.175, "highest_NQR_line_MHz": 0.087}}}, "ground_state": {"method": "r²SCAN+rVV10", "program": "dft", "energy_above_hull_meV_per_atom": 28, "magnetic_order": "none"}, "notes_on_the_results": {"notes": ["By Löwdin's projections, S's p orbital along the axis of Vzz holds 1.61 electrons, and the two across it 1.61 each on average. These counts move charge from anions to cations, so they compare only between sites with like neighbours, and to about 0.03 electron. In our tests an imbalance of under 0.2 electron followed the gradient poorly.", "At H, Vzz is under 0.005 in size, and is counted as zero."]}, "run_times": {"this_property": ["r²SCAN+rVV10 single point with electric field gradients (5 atoms, 320 k-points): 9 s on 4 vCPUs (Intel Xeon).", "r²SCAN+rVV10 single point (5 atoms, 320 k-points): 10 s on 4 vCPUs (Intel Xeon).", "Together these used 76 vCPU-seconds."]}}